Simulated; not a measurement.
{"formula": "Ni8BP2", "space_group": "C2/m", "property": "plasma frequency and Fermi velocity", "method": {"name": "r²SCAN", "program": "The DFT code and BoltzTraP2 26.3.1", "known_error": "In our tests on 28 metals, its plasma frequencies missed the measured ones by 13% in the median and were mostly too high, most of all in the magnets Fe and FeSn, at 1.7 and 2.6 times the measured."}, "notes": ["BoltzTraP2 interpolated the bands from 1403 irreducible k-points. The sums over the Fermi surface are at 300 K, without spin–orbit coupling. The plasma frequency is Drude's, unscreened. All electrons are taken to have one mean free path λ, which isn't calculated. Correlations that make electrons heavier are left out."], "values": {"plasma_frequency_eV": 3.86, "rms_fermi_velocity_1e5_m_per_s": 3.68, "resistivity_times_mean_free_path_1e-16_ohm_m2": 13.1, "lowest_plasma_frequency_eV": 3.05, "highest_plasma_frequency_eV": 4.72, "resistivity_times_mean_free_path_along_best_axis_1e-16_ohm_m2": 9.82, "resistivity_times_mean_free_path_along_worst_axis_1e-16_ohm_m2": 18.0}, "structure": {"cell": {"a": 12.804, "b": 3.629, "c": 5.053, "beta": 108.95}, "sites": [["Ni", "4i", 0.0915, 0, 0.4297], ["Ni", "4i", 0.1595, 0, 0.9632], ["Ni", "4i", 0.2956, 0, 0.6962], ["Ni", "4i", 0.4753, 0, 0.2057], ["B", "2a", 0, 0, 0], ["P", "4i", 0.3241, 0, 0.3033]], "relaxed_in": "r²SCAN", "starting_structure": "a calculated one from the Alexandria database"}, "ground_state": {"method": "r²SCAN", "program": "dft", "energy_above_hull_meV_per_atom": 63, "magnetic_order": "none"}, "notes_on_the_results": {"notes": ["The plasma frequency is 4.72 eV along b, 3.64 at 3° from the normal to the ab plane and 3.05 at 3° from a, with a root mean square of 3.86. On their own k-mesh, these sums have 0.43 states per eV and atom at the Fermi level.", "The resistivity times λ is 9.82 × 10⁻¹⁶ Ω m² along b, 14.0 at 5° from the normal to the ab plane and 18.0 at 5° from a, with a harmonic mean of 13.1."]}, "run_times": {"this_property": ["r²SCAN single point with band energies, 6 runs (11 atoms, 432 k-points): from 11 s (bands at 195 k-points) to 17 s (bands at 320 k-points) on 16 vCPUs (AMD EPYC), summing to 86 s.", "BoltzTraP2, band interpolation and Boltzmann transport, 3 runs (11 atoms): from 5 s (6 bands, 195 irreducible k-points) to 14 s (7 bands, 1,403 irreducible k-points) on 4 vCPUs (AMD EPYC), summing to 25 s.", "Together these used 25 vCPU-minutes."]}}